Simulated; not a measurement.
{"material": "amorphous Si₅₀H₃₃N₁₇ at 1.855 g/cm³", "nominal_atomic_percent": {"H": 33.0, "N": 17.0, "Si": 50.0}, "how_its_cells_were_made": "Learned potentials (NEPs) cooled 6 melts of about 129 atoms (starting temperature 2700 to 3400 K) at 6 to 24 K/ps, at the stated density. Of several coolings of each, the amorphous one of lowest energy was annealed by the learned potential PET-MAD. The amorphous ones were 4 from NEP89 and 2 from the NEP fitted to PBEsol. VASP, in r²SCAN+rVV10 without spin, then relaxed each glass's atoms at 0 K. Springs hindered gas molecules from forming while it was hot. The density is an input. So fast a quench leaves far more dangling bonds than a real film has, and the composition may really crystallise or unmix.", "cell": "Number 1 of 6. One cell's values scatter about the glass's.", "atoms_in_the_cell": {"H": 42, "N": 22, "Si": 64}, "structure": {"method": "A learned potential's quench, last relaxed in r²SCAN+rVV10 by our DFT code.", "cubic_cell_side_angstrom": 12.435, "positions_angstrom": {"H": [[11.45, 8.98, 4.52], [5.3, 3.9, 9.25], [8.66, 6.64, 2.54], [7.13, 0.29, 10.9], [6.71, 8.52, 3.06], [9.77, 9.25, 6.52], [5.12, 1.52, 10.32], [10.88, 11.31, 5.86], [1.85, 7.43, 8.02], [3.86, 4.25, 12.37], [2.48, 1.52, 6.27], [6.89, 3.15, 0.52], [7.39, 3.48, 7.16], [4.81, 7.18, 1.34], [12.39, 7.98, 6.53], [7.84, 6.04, 6.36], [7.65, 4.66, 9.35], [9.1, 6.76, 4.86], [6.62, 6.02, 4.19], [5.61, 1.17, 0.61], [3.32, 4.38, 10.55], [3.49, 1.29, 11.99], [0.28, 11.02, 4.21], [7.34, 10.56, 9.54], [7.28, 2.44, 9.8], [2.47, 7.76, 1.7], [1.81, 1.1, 3.6], [6.51, 1.03, 2.97], [0.39, 2.67, 4.72], [2.72, 11.36, 12.28], [5.44, 8.28, 8.17], [9.51, 9.0, 3.37], [7.84, 8.06, 8.13], [12.4, 6.78, 4.45], [8.56, 7.07, 0.41], [3.21, 2.68, 8.86], [9.16, 1.17, 9.2], [1.6, 1.81, 10.58], [3.26, 7.57, 11.77], [3.5, 0.41, 9.1], [0.76, 10.5, 6.78], [10.0, 2.69, 6.83]], "N": [[6.14, 7.96, 5.61], [4.25, 1.52, 4.31], [6.65, 3.09, 4.63], [5.58, 10.48, 4.5], [3.3, 5.25, 8.13], [1.65, 10.5, 2.09], [3.64, 0.11, 1.92], [3.15, 3.95, 5.59], [5.03, 2.32, 6.77], [4.27, 11.94, 6.81], [3.88, 9.25, 6.2], [6.62, 10.34, 6.95], [5.5, 5.15, 6.37], [4.15, 8.23, 3.64], [6.54, 0.4, 5.56], [8.98, 11.52, 7.64], [1.61, 8.84, 4.58], [4.24, 9.69, 1.14], [6.46, 0.3, 8.39], [8.48, 10.84, 4.85], [2.92, 11.35, 4.36], [2.88, 6.44, 5.53]], "Si": [[9.77, 1.96, 0.4], [5.57, 0.67, 6.97], [0.1, 8.13, 5.06], [12.31, 4.01, 5.19], [5.51, 9.75, 12.32], [3.67, 9.99, 10.13], [3.14, 0.45, 3.53], [3.89, 7.65, 10.41], [11.82, 8.13, 0.76], [12.19, 8.01, 10.8], [2.04, 4.99, 4.76], [6.57, 6.31, 5.65], [0.11, 10.4, 1.21], [4.1, 10.82, 5.47], [9.04, 10.41, 3.24], [11.08, 4.73, 3.22], [3.09, 11.03, 1.24], [9.95, 8.84, 10.51], [1.14, 2.68, 1.36], [4.11, 3.85, 1.35], [0.22, 1.24, 10.55], [10.8, 11.63, 2.14], [1.03, 11.27, 8.03], [0.07, 5.82, 1.62], [5.71, 8.78, 4.12], [7.51, 5.94, 12.18], [1.57, 10.41, 3.83], [3.87, 8.17, 1.93], [1.18, 9.96, 10.08], [11.35, 3.13, 7.31], [6.89, 11.15, 5.37], [6.2, 7.67, 11.12], [10.89, 4.45, 9.39], [0.18, 4.32, 12.27], [8.09, 7.75, 9.57], [7.82, 10.37, 1.07], [3.79, 5.28, 6.49], [0.11, 11.46, 11.48], [6.5, 1.19, 9.9], [2.35, 6.43, 9.0], [3.36, 11.61, 8.29], [9.71, 2.9, 2.54], [0.38, 5.72, 10.24], [3.6, 2.32, 5.73], [3.11, 8.1, 5.04], [9.11, 5.82, 3.7], [6.02, 1.49, 4.29], [9.45, 8.62, 0.34], [10.33, 11.17, 10.76], [7.35, 11.24, 8.22], [11.5, 1.49, 2.02], [2.03, 4.63, 2.43], [3.83, 3.97, 9.21], [5.53, 8.96, 6.87], [11.09, 2.92, 11.18], [6.2, 3.54, 6.28], [4.15, 1.44, 0.87], [7.72, 3.87, 3.44], [9.36, 12.02, 0.29], [6.54, 4.34, 1.37], [12.1, 0.85, 8.27], [9.58, 10.7, 6.23], [9.97, 12.43, 8.78], [8.69, 5.5, 10.02]]}}, "density": {"method": "It's an input.", "g_per_cm3": 1.85}, "pressure": {"method": "The static pressure at that density, in r²SCAN+rVV10 by our DFT code.", "known_error": "It was within 1.5 GPa of VASP's in 19 films. It depends on the quench, and isn't a prediction of a deposited film's stress.", "gpa": -2.7}, "thermal_conductivity": {"method": "Calculated by the harmonic theory of Allen and Feldman, in r²SCAN+rVV10 without spin, by our plane-wave PAW DFT code. That relaxed the cell's atoms again at its volume, to 0.003 eV/Å, and found its force constants by perturbation theory, at 500 eV and the k-point (¼, ¼, ¼). They were interpolated to 4×4×4 wavevectors. The long-ranged forces of the Born charges are left out in this cell, where the filled and empty levels at that k-point, which may be a defect's, lie within 0.5 eV, and the levels there are smeared by 0.05 eV. A mode's diffusivity sums its couplings to the others by the heat flux, and we gave that sum's delta function a Gaussian's standard deviation of 1.2 meV, which is four spacings of the lower half of the modes. The modes have Bose–Einstein statistics, and the structure is frozen at every temperature. Anharmonicity, the long free paths of sound waves, any electrons' heat and a film's interfaces are left out.", "known_error": "It failed its check, and can read far too low. For 17 films of silicon nitride, silicon and carbon at room temperature, it gave a median 0.7 of the measured value, and 0.4 to 1.0 for eight in ten. It told them apart no better than one constant does. Hydrogenated silicon came out at a third of the measured value, and a bulk diamond-like carbon at under a tenth. Three carbon films read 0.8 to 1.5 at room temperature, and 0.4 to 0.9 at 100 K.", "at_300_k_w_per_m_k": 0.491, "along_x_y_and_z_at_300_k_w_per_m_k": [0.485, 0.594, 0.394], "by_temperature_w_per_m_k": {"100 K": 0.292, "150 K": 0.379, "200 K": 0.432, "250 K": 0.467, "300 K": 0.491, "400 K": 0.52, "500 K": 0.537, "600 K": 0.548}}, "run_times": ["r²SCAN+rVV10 relaxation, perturbation theory and Allen–Feldman sums in our DFT code (128 atoms): 1,768 s on 16 vCPUs (AMD EPYC)."]}